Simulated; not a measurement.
{"material": "amorphous Ta₀.₇Sr₀.₃O₂.₀₅ on Ge", "family": "amorphous insulators on silicon, germanium and other cubic channels", "design": {"channel": "Ge", "host": "Ta", "guest": "Sr", "share": 0.3, "nitrogen": 0}, "what": "one cell of amorphous Ta₀.₇Sr₀.₃O₂.₀₅", "formula": "Sr10Ta22O65", "method": "Quenched from the melt with the learned potential PET-MAD, which also gave the vibrations, and relaxed with its cell in r²SCAN (our DFT code). The gap with vibrations is from one snapshot, so its difference from the gap at rest is noisy. A gap is at Γ. It passes over one filled level for every 20 anions, and up to as many empty ones that are spread over fewer than ten atoms. The optical permittivity is from r²SCAN in VASP.", "check_against_measurements": {"summary": "This method failed its check, against internal photoemission from one group on 12 channels and photoemission from seven groups on silicon. Between channels, a change in the insulator's conduction edge over the channel's valence edge was 0.68 eV off (root mean square), where 0.5 was allowed and predicting no change gives 0.70. A change of insulator was 0.69 eV off for electrons, against 0.64, and 0.87 for holes, against 0.92. Without silica, both were about twice as far off as predicting no change. Against internal photoemission, the conduction edges of insulators other than silica lay 0.5 eV too low on silicon, on average, and 0.5 eV too high on germanium. Barriers for holes were 0.7 eV too high on average, and Al₂O₃'s and HfO₂'s on silicon 0.9 to 2.3 eV too high. Nine of the alloy channels weren't compared, SiGe among them. The channel's gap, which the barrier for electrons subtracts, is unchecked, as are the density, the permittivity and the bonds.", "properties": {}}, "caveats": ["By our own rule, a cell is partly crystallised if its cations' strongest Bragg peak is over half a perfect crystal's. Glassy ones have 0.15 to 0.4 of it, and some lie between.", "The hybrid's gaps of these glasses can miss those of real films by about 2 eV either way. Silica's is 9.9 eV against a measured 8.9 (Afanas'ev and Stesmans, 2000)."], "quench_ps": 13.8, "partly_crystallised": false, "density_g_cm3": 6.354, "optical_permittivity_zz": 3.514, "gap_ev": {"r2scan": 4.371, "hse06": 5.372, "dielectric_dependent_pbe0": 6.462, "dielectric_dependent_pbe0_with_vibrations": 6.169}, "cations": {"Sr": {"anions_around": 6.8, "median_bond_angstrom": 2.577}, "Ta": {"anions_around": 5.545, "median_bond_angstrom": 1.966}}, "largest_force_left_ev_angstrom": 0.288, "structure_from_learned_potential": {"lattice_angstrom": [[11.575, 0.0, 0.0], [0.0, 11.575, 0.0], [0.0, 0.0, 11.575]], "sites_fractional": [["Ta", 0.5248, 0.6269, 0.2596], ["O", 0.4523, 0.2689, 0.6528], ["Ta", 0.9226, 0.6212, 0.2762], ["O", 0.4223, 0.5878, 0.1238], ["O", 0.452, 0.7351, 0.9192], ["O", 0.0137, 0.7487, 0.3268], ["Sr", 0.7782, 0.0818, 0.4537], ["Sr", 0.414, 0.9977, 0.2711], ["Ta", 0.4998, 0.9006, 0.9876], ["Ta", 0.5292, 0.2655, 0.5124], ["Ta", 0.2062, 0.5176, 0.8021], ["Ta", 0.9892, 0.8358, 0.4684], ["Ta", 0.0716, 0.5346, 0.5373], ["O", 0.5692, 0.4667, 0.2868], ["O", 0.3909, 0.8369, 0.1095], ["O", 0.3101, 0.6327, 0.7401], ["O", 0.1472, 0.9098, 0.4614], ["O", 0.4106, 0.9473, 0.8577], ["Sr", 0.2253, 0.2819, 0.5386], ["O", 0.7078, 0.1199, 0.0609], ["O", 0.8024, 0.7281, 0.2459], ["O", 0.1654, 0.0963, 0.6483], ["O", 0.8134, 0.4426, 0.5256], ["O", 0.979, 0.5581, 0.1408], ["O", 0.9183, 0.1736, 0.5784], ["O", 0.2575, 0.3813, 0.7512], ["Ta", 0.81, 0.047, 0.1629], ["O", 0.1936, 0.6709, 0.1257], ["O", 0.5612, 0.1007, 0.5012], ["Ta", 0.048, 0.2573, 0.9187], ["O", 0.9723, 0.2355, 0.7731], ["O", 0.1697, 0.1562, 0.9294], ["O", 0.9209, 0.9703, 0.0822], ["O", 0.9573, 0.945, 0.6043], ["O", 0.8542, 0.6988, 0.7841], ["Ta", 0.3364, 0.6974, 0.04], ["O", 0.271, 0.547, 0.9558], ["O", 0.6709, 0.2944, 0.4063], ["O", 0.4652, 0.2319, 0.1797], ["O", 0.8339, 0.5333, 0.9707], ["Ta", 0.5427, 0.9519, 0.6015], ["O", 0.0953, 0.416, 0.9215], ["O", 0.2256, 0.5124, 0.5285], ["O", 0.0191, 0.5263, 0.3816], ["Sr", 0.1127, 0.9574, 0.0091], ["O", 0.4752, 0.8081, 0.6774], ["O", 0.5959, 0.5295, 0.8973], ["Sr", 0.3469, 0.1599, 0.807], ["O", 0.9606, 0.2413, 0.045], ["O", 0.063, 0.549, 0.7193], ["Ta", 0.0091, 0.0766, 0.6853], ["O", 0.3931, 0.8841, 0.4749], ["O", 0.6594, 0.9807, 0.6996], ["O", 0.8289, 0.81, 0.4587], ["O", 0.6395, 0.6428, 0.4001], ["O", 0.2384, 0.8636, 0.6831], ["O", 0.0991, 0.2098, 0.355], ["Ta", 0.6814, 0.5097, 0.0236], ["O", 0.496, 0.0417, 0.0672], ["O", 0.7255, 0.9548, 0.2719], ["O", 0.7166, 0.2682, 0.6436], ["O", 0.5677, 0.447, 0.5377], ["Ta", 0.5645, 0.2094, 0.06], ["O", 0.2725, 0.0831, 0.4312], ["Ta", 0.2813, 0.9647, 0.5518], ["Ta", 0.125, 0.5371, 0.0611], ["Ta", 0.1228, 0.0529, 0.3462], ["O", 0.0524, 0.6253, 0.926], ["Sr", 0.973, 0.3315, 0.2432], ["O", 0.0266, 0.3798, 0.5723], ["O", 0.8543, 0.1615, 0.2613], ["Sr", 0.4205, 0.629, 0.5437], ["O", 0.8563, 0.4363, 0.7617], ["Sr", 0.5882, 0.3752, 0.7672], ["O", 0.5515, 0.7949, 0.2672], ["Sr", 0.3611, 0.3982, 0.2463], ["O", 0.9865, 0.0108, 0.8294], ["O", 0.6263, 0.8848, 0.4786], ["Ta", 0.3444, 0.7969, 0.7876], ["O", 0.1653, 0.4153, 0.1538], ["O", 0.2394, 0.7901, 0.9196], ["O", 0.0359, 0.6999, 0.5501], ["O", 0.9724, 0.9838, 0.3656], ["O", 0.6513, 0.8789, 0.9669], ["O", 0.6404, 0.6227, 0.1259], ["Ta", 0.8647, 0.3292, 0.6354], ["O", 0.1888, 0.0132, 0.2082], ["O", 0.4038, 0.2929, 0.4219], ["O", 0.6546, 0.3542, 0.0673], ["Ta", 0.6846, 0.4565, 0.4132], ["Ta", 0.9236, 0.5728, 0.8359], ["Sr", 0.8034, 0.8949, 0.8285], ["O", 0.3928, 0.6085, 0.3447], ["O", 0.8102, 0.4987, 0.3026], ["O", 0.3993, 0.0366, 0.6449], ["O", 0.502, 0.2422, 0.9178], ["Ta", 0.6973, 0.8039, 0.3507]]}, "structure_after_r2scan": {"lattice_angstrom": [[12.294, -0.02, 0.686], [-0.02, 10.91, -0.455], [0.686, -0.455, 11.548]], "sites_fractional": [["Ta", 0.5391, 0.5534, 0.2163], ["O", 0.4813, 0.2546, 0.6562], ["Ta", 0.9319, 0.5997, 0.2803], ["O", 0.4306, 0.5976, 0.1098], ["O", 0.4385, 0.7602, 0.9143], ["O", 0.9892, 0.7573, 0.3279], ["Sr", 0.7648, 0.0762, 0.4643], ["Sr", 0.464, 0.9409, 0.3037], ["Ta", 0.4676, 0.9407, 0.9922], ["Ta", 0.507, 0.2675, 0.4995], ["Ta", 0.2237, 0.5202, 0.7978], ["Ta", 0.9684, 0.8477, 0.4775], ["Ta", 0.0701, 0.544, 0.5291], ["O", 0.6406, 0.4571, 0.286], ["O", 0.3915, 0.8496, 0.1225], ["O", 0.3248, 0.6409, 0.7388], ["O", 0.1323, 0.884, 0.4599], ["O", 0.3806, 0.9815, 0.8749], ["Sr", 0.203, 0.2787, 0.5508], ["O", 0.6672, 0.1393, 0.1293], ["O", 0.8037, 0.6868, 0.2573], ["O", 0.129, 0.0807, 0.6105], ["O", 0.7705, 0.4019, 0.5745], ["O", 0.9903, 0.5339, 0.133], ["O", 0.867, 0.1874, 0.6138], ["O", 0.2762, 0.3787, 0.7222], ["Ta", 0.7738, 0.0379, 0.1727], ["O", 0.2022, 0.6543, 0.1353], ["O", 0.5283, 0.0856, 0.4628], ["Ta", 0.0415, 0.2381, 0.9006], ["O", 0.0195, 0.2768, 0.735], ["O", 0.1509, 0.129, 0.9121], ["O", 0.8614, 0.9609, 0.0492], ["O", 0.9187, 0.9379, 0.6403], ["O", 0.9661, 0.7974, 0.8369], ["Ta", 0.3401, 0.6987, 0.0448], ["O", 0.2862, 0.5417, 0.9486], ["O", 0.6638, 0.2674, 0.4222], ["O", 0.4831, 0.3614, 0.1578], ["O", 0.8509, 0.5876, 0.9195], ["Ta", 0.5128, 0.9761, 0.5956], ["O", 0.1309, 0.3893, 0.9128], ["O", 0.2148, 0.5083, 0.4948], ["O", 0.0441, 0.5353, 0.3682], ["Sr", 0.0712, 0.9355, 0.0011], ["O", 0.4611, 0.8374, 0.6852], ["O", 0.6289, 0.4969, 0.8367], ["Sr", 0.3356, 0.1908, 0.818], ["O", 0.9596, 0.2552, 0.0401], ["O", 0.1113, 0.5683, 0.7072], ["Ta", 0.9802, 0.0951, 0.6696], ["O", 0.3659, 0.8379, 0.4768], ["O", 0.6244, 0.0437, 0.6694], ["O", 0.8125, 0.8458, 0.4573], ["O", 0.6804, 0.6286, 0.4614], ["O", 0.2275, 0.8642, 0.6984], ["O", 0.1312, 0.2124, 0.3553], ["Ta", 0.7206, 0.4796, 0.9409], ["O", 0.4651, 0.0779, 0.1088], ["O", 0.7028, 0.9314, 0.2785], ["O", 0.8175, 0.3622, 0.8112], ["O", 0.5501, 0.4441, 0.5197], ["Ta", 0.5525, 0.2323, 0.0655], ["O", 0.2774, 0.0384, 0.4035], ["Ta", 0.2562, 0.9399, 0.5465], ["Ta", 0.1414, 0.5126, 0.0579], ["Ta", 0.1311, 0.0423, 0.3513], ["O", 0.0867, 0.6086, 0.9234], ["Sr", 0.9906, 0.2962, 0.246], ["O", 0.017, 0.38, 0.5394], ["O", 0.8557, 0.1308, 0.2673], ["Sr", 0.4457, 0.6399, 0.5334], ["O", 0.9199, 0.5455, 0.6862], ["Sr", 0.6331, 0.2665, 0.768], ["O", 0.5781, 0.718, 0.2756], ["Sr", 0.2975, 0.4, 0.292], ["O", 0.9524, 0.0856, 0.8327], ["O", 0.587, 0.8614, 0.4805], ["Ta", 0.3299, 0.8165, 0.7981], ["O", 0.1706, 0.3884, 0.1447], ["O", 0.2363, 0.7989, 0.9406], ["O", 0.0095, 0.7101, 0.5526], ["O", 0.9808, 0.0214, 0.4313], ["O", 0.6122, 0.9337, 0.9483], ["O", 0.6518, 0.561, 0.0766], ["Ta", 0.8857, 0.3714, 0.6593], ["O", 0.1263, 0.993, 0.2], ["O", 0.3806, 0.2879, 0.4352], ["O", 0.6751, 0.3165, 0.9873], ["Ta", 0.6959, 0.4431, 0.4309], ["Ta", 0.976, 0.6328, 0.8249], ["Sr", 0.8016, 0.9204, 0.8529], ["O", 0.4272, 0.5509, 0.3374], ["O", 0.8464, 0.4675, 0.3461], ["O", 0.3595, 0.0474, 0.6274], ["O", 0.4942, 0.2125, 0.9247], ["Ta", 0.6963, 0.7671, 0.3718]]}, "run_times": ["r²SCAN and HSE06 on the channel's crystal in our DFT code (8 atoms): 44 s on 16 vCPUs (Intel Xeon).", "melt, quench and vibrations of the glass with PET-MAD, 6 runs (97 atoms): 880 to 2,720 s each on 4 vCPUs (AMD EPYC, Intel Xeon).", "r²SCAN relaxation of the glass in our DFT code, 6 runs (97 atoms): 278 to 784 s each on 16 vCPUs (AMD EPYC, Intel Xeon).", "levels of the glass in our DFT code, once with HSE06 and twice with dielectric-dependent PBE0, 6 runs (97 atoms): 227 to 385 s each on 16 vCPUs (AMD EPYC, Intel Xeon).", "melt and quench of the insulator on the channel with PET-MAD, 10 runs (226 atoms): 531 to 2,724 s each on 16 vCPUs (AMD EPYC, Intel Xeon).", "r²SCAN relaxation of the stack in our DFT code, 10 runs (226 atoms): 193 to 867 s each on 16 vCPUs (AMD EPYC, Intel Xeon)."]}